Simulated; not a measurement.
{"property": "hyperfine couplings of a paramagnetic defect, as ESR and ENDOR would see them", "host": "wurtzite AlN", "formula": "AlN", "defect": "Mg on a site of Al next to Si on a site of Al", "symbol": "Mg_Al–Si_Al", "charge": 1, "spin_S": "1/2", "method": "Every coupling is calculated by DFT, and not measured, in the plane-wave PAW program VASP 6.6.1 (a patched build), with the tensors as in Szász, Hornos, Marsman and Gali (Phys. Rev. B 88, 075202). Each is under its method's name: the screened hybrid HSE06; DD-PBE0, an unscreened hybrid with a share of 1/ε∞ = 0.236 of exact exchange (with ε∞ from r²SCAN in our DFT code); the meta-GGA r²SCAN; or the GGA PBEsol. With less exact exchange a trapped carrier tends to spread further. The cell has 160 sites, on r²SCAN's lattice from our DFT code, with the Γ point alone, a cutoff of 405 eV and the PAW files Al_GW, Mg_pv, N and Si_GW. The starting structure and the spin came from an earlier search over sites, shapes and spins, in r²SCAN and HSE06 in our DFT code. HSE06 relaxed it at that spin, aiming at forces under 0.05 eV/Å. Each method was then made self-consistent at that one structure and spin, from HSE06's orbitals. To show the one k-point's error, which is probably smaller in the hybrids, PBEsol was also run on a 2×2×2 Monkhorst–Pack mesh. The contact term includes VASP's perturbative term for the core's polarisation at N, which VASP finds with a GGA's potential in every method. It leaves out the frozen core's polarisation at Al, Mg and Si. The calculation is scalar-relativistic, with no spin–orbit coupling, and so has no g shift and no orbital term. It has no vibrations either. Nuclear spins, moments and abundances are from EasySpin's table, after Stone (IAEA INDC(NDS)-0658 and 0650).", "lab_check": "For nuclei other than transition-metal guests' own, the method passed its check against 73 measured couplings of 45 centres: HSE06's median error in a coupling's size was 7%, with 65 within 30%. DD-PBE0's was 7%, r²SCAN's 10% and PBEsol's 19%. HSE06's median error in 16 measured quadrupole couplings' sizes was 8%, and 58 of 71 centres had the point group of their source's model. Signs weren't checked, and many of the measured values were read from abstracts or from others' tables. Another 8 measured centres have no finished calculation.", "known_error": "In tests in HSE06 on a few centres, the largest coupling of the atom with the most spin changed by up to 7% in a cell twice as large (5 centres, in SiC, AlN, Si₃N₄ and HfO₂), by up to 3% with a higher cutoff and finer grids (9 centres), and by under 1% when relaxed further (10). In the first two of those tests, weaker couplings changed by up to 11% and 6%. All of those were at the Γ point. For five more centres in smaller cells of InGaZnO₄, In₂O₃ and ZnO, three of them at a mean-value point, the higher cutoff and finer grids changed none by over 4%. In narrower gaps the spin reaches further, and the errors are larger: for Se⁺ in Si, in PBEsol, 512 sites on a mesh changed the nearest Si's coupling by about 20%, and a weaker one by over a factor of two. Each PAW file was tested on a few small radicals or free ions, against all-electron X2C in PySCF in the same functional, with the coupling's operator by our own code. Each isotope below has VASP's error in a for the worst test with s-like spin, and for the worst with pure p or d spin, whose a comes from polarisation alone, where there was such a test. Those errors are percentages of the all-electron HSE06 value, and a positive one lies on the side away from zero. With p or d spin, much of r²SCAN's and PBEsol's difference from HSE06 in a is this error in the core's treatment, so b and the atoms' spins compare the functionals more fairly. The field gradients weren't tested in that way. Quadrupole couplings of B, Zn, Ga, Ge and In may be somewhat off. Searching 61 defects again, with three times the random moves, found a lower state at 7 of their 183 stable charges (4%).", "definitions": "Couplings are for H = S·A·I, with the state's whole spin S, and include the sign of the isotope's magnetic moment. The isotropic part a is the contact term. The axial part b is half of the dipolar principal value of largest size, so an axial tensor has a + 2b along its axis and a − b across it. At g = 2, 28.0 MHz splits a line by 1 mT. Vzz is the electric field gradient's principal value of largest size, and η is |Vxx − Vyy|/|Vzz|. In the methods other than HSE06, b and Vzz are from the principal values whose axes lie nearest to HSE06's. An atom's spin is the net spin, in electrons, of all the space that is nearer to it than to any other atom, so a vacancy's is shared among its neighbours. The parts by angular momentum are those within its PAW sphere, which misses much of a diffuse orbital and can take in some of a neighbour's. Places are in Å from the defect's middle. They and the axes are in the Cartesian frame of the primitive cell below. A small v is a vacancy.", "notes": ["The quadrupole coupling of Al may be somewhat too small, through its PAW file."], "structure_in_HSE06": {"in_words": "One Mg lies on a 4-fold site of Al, with 4 N at 1.98 to 2.24 Å. One Si lies on a 4-fold site of Al, with 4 N at 1.74 to 1.79 Å. Those two atoms are 3.13 Å apart.", "atoms_as_element_x_y_z_spin": ["Mg -1.56 0.01 -0.07 0.02", "Si 1.56 -0.01 0.07 0.00", "N 0.19 -0.90 -0.51 0.02", "N 3.03 -0.83 -0.49 0.00", "N 1.55 1.69 -0.49 0.00", "N 1.55 0.01 1.86 0.00", "N -1.57 1.93 -0.53 0.04", "N -3.23 -0.96 -0.53 0.05", "N -1.57 0.01 2.17 0.66"]}, "spin_on_all_atoms_by_element": {"HSE06": {"Al": -0.01, "Mg": 0.02, "N": 0.98, "Si": 0.0}, "DD-PBE0": {"Al": -0.01, "Mg": 0.02, "N": 0.98, "Si": 0.0}, "r²SCAN": {"Al": -0.01, "Mg": 0.02, "N": 0.99, "Si": 0.0}, "PBEsol": {"Al": 0.02, "Mg": 0.02, "N": 0.97, "Si": 0.0}, "PBEsol on the mesh": {"Al": 0.02, "Mg": 0.02, "N": 0.96, "Si": 0.0}}, "isotopes": {"²⁵Mg": {"I": "5/2", "γ/2π_MHz/T": -2.608, "Q_barn": 0.199, "natural_abundance_percent": 10.0, "tests_on_radicals": {"with s-like spin": {"all_electron_a_in_HSE06_MHz": -177, "VASP's_error_percent": {"HSE06": 0, "r²SCAN": -6, "PBEsol": 0}}, "VASP's_error_in_b_in_HSE06_percent": 1}}, "²⁹Si": {"I": "1/2", "γ/2π_MHz/T": -8.465, "natural_abundance_percent": 4.6832, "tests_on_radicals": {"with s-like spin": {"all_electron_a_in_HSE06_MHz": -416, "VASP's_error_percent": {"HSE06": 1, "r²SCAN": -5, "PBEsol": 2}}, "with pure p spin": {"all_electron_a_in_HSE06_MHz": -145, "VASP's_error_percent": {"HSE06": 3, "r²SCAN": -15, "PBEsol": 8}}, "VASP's_error_in_b_in_HSE06_percent": -1}}, "¹⁴N": {"I": "1", "γ/2π_MHz/T": 3.078, "Q_barn": 0.02044, "natural_abundance_percent": 99.632, "tests_on_radicals": {"with s-like spin": {"all_electron_a_in_HSE06_MHz": 127, "VASP's_error_percent": {"HSE06": 2, "r²SCAN": 13, "PBEsol": 5}}, "with pure p spin": {"all_electron_a_in_HSE06_MHz": 26.2, "VASP's_error_percent": {"HSE06": 6, "r²SCAN": 67, "PBEsol": 22}}, "VASP's_error_in_b_in_HSE06_percent": 3}}, "²⁷Al": {"I": "5/2", "γ/2π_MHz/T": 11.103, "Q_barn": 0.1466, "natural_abundance_percent": 100.0, "tests_on_radicals": {"with s-like spin": {"all_electron_a_in_HSE06_MHz": 640, "VASP's_error_percent": {"HSE06": -1, "r²SCAN": -5, "PBEsol": 0}}, "with pure p spin": {"all_electron_a_in_HSE06_MHz": -118, "VASP's_error_percent": {"HSE06": 4, "r²SCAN": 11, "PBEsol": -4}}, "VASP's_error_in_b_in_HSE06_percent": 0}}}, "about_the_shells": "No symmetry was imposed on the runs. The approximate point group has those of the crystal's operations that keep the nearby atoms within 0.07 Å (0.2 Å in a flexible network, if its bonds match), and the main spins and their couplings within 15%, in HSE06 or on a mesh if one was run. Spins and tensors are averaged over it, since the supercell and its k-point often have less symmetry than the defect. Where they split like nuclei by more than that, the group found is too low. A shell is the nuclei of one element that lie about as far from the defect's middle and whose principal values match within about 5% of the largest, by symmetry or by chance. Its values are their mean, and its place, neighbours and axis are those of one of them. Only the defect's own atoms, those with the most spin and the most strongly coupled are given, and none that lies nearly as close to the defect's image in the next cell. The values are for one frozen structure, whose spin can be gathered on fewer atoms than ESR finds. A real centre that hops or tunnels between like distortions shows their average, and one on another of the host's sites may differ.", "approximate_point_group": "C1", "shells": [{"nucleus": "²⁵Mg", "count": 1, "role": "the defect's own", "place_Å": "-1.56 0.01 -0.07", "from_the_nearest_atom_with_the_most_spin_Å": 2.24, "neighbours": "4 N at 1.98 to 2.24 Å", "spin_on_each_atom": {"HSE06": 0.024, "DD-PBE0": 0.024, "r²SCAN": 0.02, "PBEsol": 0.018, "PBEsol on the mesh": 0.02}, "spin_in_its_sphere_in_HSE06": {"s": -0.004, "p": 0.006, "d": 0.005}, "isotropic_a_MHz": {"HSE06": 8.88, "DD-PBE0": 8.86, "r²SCAN": 6.7, "PBEsol": 3.72, "PBEsol on the mesh": 4.05}, "axial_b_MHz": {"HSE06": -1.82, "DD-PBE0": -1.81, "r²SCAN": -1.54, "PBEsol": -1.14, "PBEsol on the mesh": -1.26}, "principal_values_in_HSE06_MHz": [10.7, 10.7, 5.25], "axis_of_b_in_HSE06": "0.10 -0.05 0.99", "quadrupole_coupling_eQVzz/h_MHz": {"HSE06": 21.7, "DD-PBE0": 21.5, "r²SCAN": 19.7, "PBEsol": 16.5, "PBEsol on the mesh": 17.1}, "η_in_HSE06": 0.26}, {"nucleus": "²⁹Si", "count": 1, "role": "the defect's own", "place_Å": "1.56 -0.01 0.07", "from_the_nearest_atom_with_the_most_spin_Å": 3.78, "neighbours": "4 N at 1.74 to 1.79 Å", "spin_on_each_atom": {"HSE06": 0.0, "DD-PBE0": 0.0, "r²SCAN": 0.0, "PBEsol": 0.0, "PBEsol on the mesh": 0.0}, "isotropic_a_MHz": {"HSE06": 1.03, "DD-PBE0": 1.0, "r²SCAN": 1.2, "PBEsol": 1.03, "PBEsol on the mesh": 1.01}, "axial_b_MHz": {"HSE06": -0.23, "DD-PBE0": -0.23, "r²SCAN": -0.2, "PBEsol": -0.15, "PBEsol on the mesh": -0.16}, "principal_values_in_HSE06_MHz": [1.28, 1.24, 0.56], "axis_of_b_in_HSE06": "0.87 -0.02 -0.49"}, {"nucleus": "¹⁴N", "count": 1, "role": "the one with the most spin in HSE06", "place_Å": "-1.57 0.01 2.17", "neighbours": "3 Al at 1.90 to 1.91 Å and 1 Mg at 2.24 Å", "spin_on_each_atom": {"HSE06": 0.658, "DD-PBE0": 0.654, "r²SCAN": 0.54, "PBEsol": 0.393, "PBEsol on the mesh": 0.43}, "spin_in_its_sphere_in_HSE06": {"s": 0.015, "p": 0.432}, "isotropic_a_MHz": {"HSE06": 16.7, "DD-PBE0": 16.1, "r²SCAN": 30.1, "PBEsol": 8.57, "PBEsol on the mesh": 9.59}, "core's_part_of_a_in_HSE06_MHz": -30.9, "axial_b_MHz": {"HSE06": 31.1, "DD-PBE0": 31.0, "r²SCAN": 26.1, "PBEsol": 18.3, "PBEsol on the mesh": 20.1}, "principal_values_in_HSE06_MHz": [78.9, -14.4, -14.4], "axis_of_b_in_HSE06": "0.03 -0.01 1.00", "quadrupole_coupling_eQVzz/h_MHz": {"HSE06": 5.18, "DD-PBE0": 5.16, "r²SCAN": 4.16, "PBEsol": 2.85, "PBEsol on the mesh": 3.17}, "η_in_HSE06": 0.01}, {"nucleus": "²⁷Al", "count": 1, "place_Å": "0.04 -0.93 2.56", "from_the_nearest_atom_with_the_most_spin_Å": 1.9, "neighbours": "4 N at 1.86 to 1.91 Å", "spin_on_each_atom": {"HSE06": -0.003, "DD-PBE0": -0.003, "r²SCAN": -0.003, "PBEsol": 0.001, "PBEsol on the mesh": 0.001}, "spin_in_its_sphere_in_HSE06": {"s": -0.003, "p": -0.004, "d": 0.004}, "isotropic_a_MHz": {"HSE06": -27.8, "DD-PBE0": -27.6, "r²SCAN": -23.8, "PBEsol": -15.9, "PBEsol on the mesh": -17.3}, "axial_b_MHz": {"HSE06": 1.26, "DD-PBE0": 1.26, "r²SCAN": 0.89, "PBEsol": 0.72, "PBEsol on the mesh": 0.82}, "principal_values_in_HSE06_MHz": [-29.6, -28.6, -25.3], "axis_of_b_in_HSE06": "0.88 -0.43 0.21", "quadrupole_coupling_eQVzz/h_MHz": {"HSE06": -4.61, "DD-PBE0": -4.61, "r²SCAN": -4.27, "PBEsol": -4.1, "PBEsol on the mesh": -4.16}, "η_in_HSE06": 0.92}, {"nucleus": "²⁷Al", "count": 1, "place_Å": "-1.57 1.88 2.57", "from_the_nearest_atom_with_the_most_spin_Å": 1.91, "neighbours": "4 N at 1.86 to 1.91 Å", "spin_on_each_atom": {"HSE06": -0.004, "DD-PBE0": -0.004, "r²SCAN": -0.004, "PBEsol": 0.0, "PBEsol on the mesh": -0.001}, "spin_in_its_sphere_in_HSE06": {"s": -0.003, "p": -0.005, "d": 0.004}, "isotropic_a_MHz": {"HSE06": -26.2, "DD-PBE0": -26.0, "r²SCAN": -22.7, "PBEsol": -15.8, "PBEsol on the mesh": -16.4}, "axial_b_MHz": {"HSE06": 1.02, "DD-PBE0": 1.01, "r²SCAN": 0.67, "PBEsol": 0.49, "PBEsol on the mesh": 0.58}, "principal_values_in_HSE06_MHz": [-27.7, -26.8, -24.2], "axis_of_b_in_HSE06": "0.00 0.96 0.29", "quadrupole_coupling_eQVzz/h_MHz": {"HSE06": 5.68, "DD-PBE0": 5.67, "r²SCAN": 4.94, "PBEsol": 4.42, "PBEsol on the mesh": 4.57}, "η_in_HSE06": 0.5}, {"nucleus": "²⁷Al", "count": 1, "place_Å": "-3.19 -0.93 2.57", "from_the_nearest_atom_with_the_most_spin_Å": 1.91, "neighbours": "4 N at 1.87 to 1.91 Å", "spin_on_each_atom": {"HSE06": -0.004, "DD-PBE0": -0.004, "r²SCAN": -0.004, "PBEsol": -0.001, "PBEsol on the mesh": -0.001}, "spin_in_its_sphere_in_HSE06": {"s": -0.003, "p": -0.005, "d": 0.003}, "isotropic_a_MHz": {"HSE06": -25.3, "DD-PBE0": -25.1, "r²SCAN": -21.8, "PBEsol": -15.1, "PBEsol on the mesh": -16.3}, "axial_b_MHz": {"HSE06": 0.95, "DD-PBE0": 0.95, "r²SCAN": 0.61, "PBEsol": 0.45, "PBEsol on the mesh": 0.53}, "principal_values_in_HSE06_MHz": [-26.7, -25.8, -23.4], "axis_of_b_in_HSE06": "0.85 0.46 -0.26", "quadrupole_coupling_eQVzz/h_MHz": {"HSE06": 5.84, "DD-PBE0": 5.83, "r²SCAN": 5.12, "PBEsol": 4.64, "PBEsol on the mesh": 4.77}, "η_in_HSE06": 0.45}, {"nucleus": "²⁷Al", "count": 1, "caution": "Some of these results are doubtful; see the notes after them.", "place_Å": "-1.57 0.01 5.04", "from_the_nearest_atom_with_the_most_spin_Å": 2.87, "neighbours": "4 N at 1.89 to 1.90 Å", "spin_on_each_atom": {"HSE06": -0.004, "DD-PBE0": -0.004, "r²SCAN": -0.004, "PBEsol": -0.002, "PBEsol on the mesh": -0.002}, "spin_in_its_sphere_in_HSE06": {"s": 0.001, "p": -0.001, "d": -0.001}, "isotropic_a_MHz": {"HSE06": 8.79, "DD-PBE0": 8.88, "r²SCAN": 6.62, "PBEsol": 4.09, "PBEsol on the mesh": 6.58}, "axial_b_MHz": {"HSE06": 0.44, "DD-PBE0": 0.44, "r²SCAN": 0.39, "PBEsol": 0.32, "PBEsol on the mesh": 0.37}, "principal_values_in_HSE06_MHz": [9.66, 8.35, 8.35], "axis_of_b_in_HSE06": "-0.02 -0.01 1.00", "quadrupole_coupling_eQVzz/h_MHz": {"HSE06": 1.06, "DD-PBE0": 1.06, "r²SCAN": 1.23, "PBEsol": 1.38, "PBEsol on the mesh": 1.27}, "η_in_HSE06": 0.99, "notes_on_the_results": {"caution": ["Between the one k-point and the mesh, PBEsol differs by over a third in this shell's largest hyperfine coupling, so every method is rough there."]}}, {"nucleus": "¹⁴N", "count": 1, "place_Å": "-1.57 1.81 4.46", "from_the_nearest_atom_with_the_most_spin_Å": 2.91, "neighbours": "4 Al at 1.89 to 1.90 Å", "spin_on_each_atom": {"HSE06": 0.058, "DD-PBE0": 0.058, "r²SCAN": 0.063, "PBEsol": 0.06, "PBEsol on the mesh": 0.061}, "spin_in_its_sphere_in_HSE06": {"s": 0.002, "p": 0.043}, "isotropic_a_MHz": {"HSE06": 2.48, "DD-PBE0": 2.4, "r²SCAN": 3.69, "PBEsol": 1.45, "PBEsol on the mesh": 1.34}, "core's_part_of_a_in_HSE06_MHz": -3.16, "axial_b_MHz": {"HSE06": 3.27, "DD-PBE0": 3.27, "r²SCAN": 3.5, "PBEsol": 3.12, "PBEsol on the mesh": 3.21}, "principal_values_in_HSE06_MHz": [9.02, -0.81, -0.78], "axis_of_b_in_HSE06": "0.01 0.52 0.85", "quadrupole_coupling_eQVzz/h_MHz": {"HSE06": 0.4, "DD-PBE0": 0.4, "r²SCAN": 0.41, "PBEsol": 0.38, "PBEsol on the mesh": 0.36}, "η_in_HSE06": 0.21}], "agreement_between_methods": {"about": "Each is against HSE06. The overlap is 1 − Σ|s − s′|/Σ(|s| + |s′|) over all atoms, and is 1 where their spins are the same. The counts and the mean are over the shells above that have a principal value of 5 MHz or more in HSE06, and the mean is of the changes' sizes, in the principal value whose axis lies nearest to that of HSE06's largest. DD-PBE0 has nearly HSE06's share of exact exchange in this host, so their agreement is little test.", "DD-PBE0": {"overlap_of_the_atoms'_spins": 1.0, "shells_with_the_same_sign_of_a": "7 of 7", "same_strongest_shell": true, "mean_change_in_the_largest_principal_value_percent": 1}, "r²SCAN": {"overlap_of_the_atoms'_spins": 0.88, "shells_with_the_same_sign_of_a": "7 of 7", "same_strongest_shell": true, "mean_change_in_the_largest_principal_value_percent": 16}, "PBEsol": {"overlap_of_the_atoms'_spins": 0.73, "shells_with_the_same_sign_of_a": "7 of 7", "same_strongest_shell": true, "mean_change_in_the_largest_principal_value_percent": 42}}, "host_crystal": {"space_group": "P6_3mc", "primitive_cell_Å": ["3.1071 0.0000 0.0000", "-1.5536 2.6908 0.0000", "0.0000 0.0000 4.9789"], "supercell_matrix": [[-4, 0, 0], [1, -2, 2], [2, 5, 0]], "nearest_image_Å": 12.4}, "run_times": ["a rough start in PBEsol or PBEsol+U, an HSE06 relaxation, and the couplings in HSE06 and then in the three other methods, and in PBEsol on a mesh, in VASP (160 atoms): 3,616 s on 16 vCPUs (AMD EPYC)."]}